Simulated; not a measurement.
{"formula": "Rb2Li2CeO4", "space_group": "C2/m", "property": "relaxed structure and formation energy", "method": {"name": "r²SCAN", "program": "dft", "known_error": "On oxides and halides in our tests, it missed measured formation enthalpies by 0.07 eV per atom and volumes by 1% on average. Its competing phases and elements may have used any of our builds. Put on one zero, their energies agreed within 0.13 meV per atom in nine of ten, but about one magnetic run in fifty ended in another state."}, "notes": ["A learned potential took the relaxation's first steps, and DFT finished it. No distortion of lower symmetry was looked for, except any that an order of spins or orbitals brings, so the crystal may be unstable against one.", "The hull is built from a list of measured and predicted phases of these elements, in the same method. Most of those were relaxed by a learned potential and then loosely by DFT, which in a few left the potential's cell as it was.", "A label such as O1 counts that element's sites, in the structure's order.", "The formation energy is relative to bcc Rb, bcc Li, fcc Ce and O₂ molecules.", "Our list of phases has no other structure of this formula, so none was compared.", "The gap in r²SCAN is typically 20 to 30% too narrow, by our tests."], "values": {"formation_energy_eV_per_atom": -2.381, "energy_above_hull_meV_per_atom": 0, "cohesive_energy_eV_per_atom": 4.6, "band_gap_eV": 2.6, "gap_is_direct": false, "least_direct_gap_eV": 2.63, "density_g_per_cm3": 4.7, "volume_Å3_per_atom": 15.28, "magnetic_order": "none", "dimensions_of_bonding": 3, "is_polar": false, "nearest_neighbours_Å": {"Li–O": 1.96, "Ce–O": 2.24, "Rb–O": 2.95}, "neighbours": {"Rb": "7 O at 2.95 to 3.19 Å and 3 Li (1 at 3.00 and 2 at 3.14 Å) [1 more O at 3.49 Å]", "Li": "4 O (1 at 1.96, 1 at 1.98 and 2 at 1.99 Å) [LiO₄ tetrahedron, angles 99 to 126°]", "Ce": "6 O (2 at 2.24 and 4 at 2.30 Å) [CeO₆ octahedron, angles 79 to 101°]", "O1": "3 Li (1 at 1.96 and 2 at 1.99 Å), 1 Ce at 2.24 Å and 3 Rb (2 at 2.95 and 1 at 3.19 Å)", "O2": "1 Li at 1.98 Å, 2 Ce at 2.30 Å and 4 Rb (2 at 3.04 and 2 at 3.10 Å)"}, "shortest_distances_of_other_pairs_Å": {"Li–Li": 2.4, "Li–Ce": 2.93, "Rb–Rb": 3.35, "Rb–Ce": 3.55, "Ce–Ce": 3.55}, "lowest_mixture_of_other_formulas": [{"formula": "Rb2CeO3", "space_group": "C2/m", "share_of_atoms": 0.667, "formation_energy_eV_per_atom": -2.564, "structure_is_from": "the Materials Project"}, {"formula": "Li2O", "space_group": "Fm-3m", "share_of_atoms": 0.333, "formation_energy_eV_per_atom": -1.982, "structure_is_from": "the Materials Project"}], "energy_above_that_mixture_meV_per_atom": -11}, "structure": {"cell": {"a": 12.557, "b": 3.549, "c": 6.588, "beta": 110.46}, "sites": [["Rb", "4i", 0.1418, 0, 0.5695], ["Li", "4i", 0.3172, 0, 0.017], ["Ce", "2a", 0, 0, 0], ["O", "4i", 0.19, 0, 0.125], ["O", "4i", 0.4797, 0, 0.2059]], "relaxed_in": "r²SCAN", "before_relaxation": {"source": "a calculated one from the Alexandria database", "space_group": "C2/m", "cell": {"a": 12.717, "b": 3.586, "c": 6.689, "beta": 110.74}, "sites": [["Rb", "4i", 0.142, 0, 0.5714], ["Li", "4i", 0.3182, 0, 0.0169], ["Ce", "2a", 0, 0, 0], ["O", "4i", 0.1894, 0, 0.1248], ["O", "4i", 0.4812, 0, 0.2041]]}}, "notes_on_the_results": {"notes": ["Through its 4 O, Li shares edges with 2 Li and 2 Ce, and corners with 2 Li (Li–O–Li 126°) and 1 Ce. Through its 6 O, Ce shares edges with 4 Li and 2 Ce, and corners with 2 Li. That count leaves out Rb.", "The relaxed crystal is itself among the listed phases, one from Alexandria.", "No moments survive from a start with parallel spins.", "The band gap is indirect, from the zone-boundary point k = (0, 0, 0.5) to Γ. The least direct gap lies at the zone-boundary point k = (0, 0, 0.5). Here k is in the reciprocal axes of the conventional cell."]}, "run_times": {"relaxation_and_ground_state": ["The learned potential PET-MAD, first guess at the structure, which DFT may not use (9 atoms): 14 s on 4 vCPUs (Intel Xeon).", "r²SCAN single point, 2 runs (9 atoms): 14 s (80 k-points, spin-polarised) and 19 s (288 k-points) on 4 vCPUs (Intel Xeon).", "r²SCAN relaxation (9 atoms, 80 k-points, 6 steps): 17 s on 4 vCPUs (Intel Xeon).", "r²SCAN single point with band energies, 2 runs (9 atoms, 80 k-points): 10 s (bands at 44 k-points) and 12 s (bands at 141 k-points) on 4 vCPUs (Intel Xeon).", "Together these used 5.7 vCPU-minutes."]}}